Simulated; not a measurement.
{"formula": "La2SiO5", "space_group": "P2_1/c", "property": "lattice thermal conductivity", "of": {"temperature_K": 300}, "method": {"name": "the phonons' Boltzmann equation with three-phonon, four-phonon and isotope scattering, and wave-like tunnelling between branches, on forces from r²SCAN", "program": "The DFT code, phono3py 4.13 and FourPhonon 1.3, with our own scripts for the force constants", "known_error": "In our test of r²SCAN near 300 K on 44 crystals that are bonded in three dimensions, it lay typically 13% above single crystals' measured values and 50% above polycrystals', and one in ten was off by a factor of 2."}, "notes": ["The crystal is taken as perfectly ordered, and any mixing of its elements on one kind of site, as in a solid solution, would usually lower the conductivity, and greatly if their masses differ widely.", "The conductivity is a mean over directions, for the perfect lattice as it is at 0 K, whether or not that survives to this temperature.", "The force constants were fitted to the forces in 70 randomly displaced supercells, with Born charges found by perturbation theory with r²SCAN.", "The strongest bonds set the cubic forces' share, which says little of a loosely held atom.", "The carriers' medians are weighted by the heat that each mode carries, and that of the free path needn't be the product of the other two. These medians follow whichever modes still carry the heat, so more scattering can raise them.", "Branches are counted from the lowest at each wavevector.", "The phonons' mesh has 275 wavevectors, and a listed mode's share of the heat is that of all its equivalent wavevectors together. The modes nearest Γ also stand for the longer waves that the mesh misses, so their shares, and those of the lowest frequencies, depend on the mesh.", "Tunnelling between branches is in the conductivity, and is left out of the shares of the heat and of the medians.", "An element's sites are numbered in the order in which the structure lists them.", "Wavevectors q are in the reciprocal axes of the conventional cell.", "The remaining notes are on the crystal's structure and ground state.", "A crystal with this formula and space group has been made, but this one began from another, predicted structure, and needn't have the same arrangement of atoms.", "The gap in r²SCAN is typically 20 to 30% too narrow, by our tests."], "structure": {"cell": {"a": 4.28, "b": 10.501, "c": 10.494, "beta": 90.72}, "sites": [["La", "4e", 0.2398, 0.0626, 0.139], ["La", "4e", 0.2447, 0.7081, 0.0787], ["Si", "4e", 0.3325, 0.1359, 0.7004], ["O", "4e", 0.2322, 0.2476, 0.2987], ["O", "4e", 0.2336, 0.5137, 0.2216], ["O", "4e", 0.2471, 0.5973, 0.4821], ["O", "4e", 0.2617, 0.1863, 0.5557], ["O", "4e", 0.2928, 0.6339, 0.7675]], "relaxed_in": "r²SCAN", "starting_structure": "a calculated one from the Alexandria database"}, "values": {"conductivity_W_per_m_K": 2.0, "conductivity_by_axis_W_per_m_K": {"a": 2.4, "b": 1.9, "c": 1.6}, "isotopically_pure_conductivity_W_per_m_K": 2.0, "conductivity_in_100_nm_grains_W_per_m_K": 1.6, "conductivity_by_axis_within_one_100_nm_grain_W_per_m_K": {"a": 1.9, "b": 1.5, "c": 1.3}, "frequency_below_which_heat_is_carried_in_100_nm_grains_cm-1": {"50%": 54, "90%": 359}, "percent_of_heat_by_the_lowest_three_branches_in_100_nm_grains": 58, "lattice_thermal_diffusivity_mm2_per_s": 0.94, "isochoric_heat_capacity_MJ_per_m3_K": 2.11, "heat_carriers": {"median_free_path_nm": 23, "median_speed_km_per_s": 2.7, "median_lifetime_ps": 6.9, "percent_of_heat_capacity_that_carries_half_the_heat": 0.48}, "frequency_below_which_heat_is_carried_cm-1": {"50%": 45, "90%": 241}, "percent_of_heat_by_frequency_cm-1": {"0 to 50": 57, "50 to 100": 21, "100 to 150": 9, "150 to 200": 3, "200 to 250": 2, "250 to 300": 2, "300 to 350": 1, "350 to 400": 1, "400 to 450": 2, "over 450": 5}, "percent_of_heat_by_branch": {"1": 29, "2": 26, "3": 14, "4": 2, "5": 2, "6": 1, "7 to 96": 27}, "modes_that_carry_the_most_heat": [{"branch": 1, "at": "q = (1/11, 0, 0)", "equivalent_wavevectors": 2, "frequency_cm-1": 22, "speed_km_per_s": 3.2, "lifetime_ps": 69, "percent_of_heat": 5.7}, {"branch": 2, "at": "q = (0, 1/5, 0)", "equivalent_wavevectors": 2, "frequency_cm-1": 22, "speed_km_per_s": 3.3, "lifetime_ps": 48, "percent_of_heat": 3.9}, {"branch": 1, "at": "q = (0, 1/5, 0)", "equivalent_wavevectors": 2, "frequency_cm-1": 18, "speed_km_per_s": 2.8, "lifetime_ps": 48, "percent_of_heat": 2.8}, {"branch": 1, "at": "q = (0, 0, 1/5)", "equivalent_wavevectors": 2, "frequency_cm-1": 19, "speed_km_per_s": 3.0, "lifetime_ps": 34, "percent_of_heat": 2.3}, {"branch": 2, "at": "q = (0, 1/5, 1/5)", "equivalent_wavevectors": 4, "frequency_cm-1": 29, "speed_km_per_s": 3.3, "lifetime_ps": 16, "percent_of_heat": 2.1}, {"branch": 3, "at": "q = (0, 1/5, 0)", "equivalent_wavevectors": 2, "frequency_cm-1": 34, "speed_km_per_s": 4.9, "lifetime_ps": 11, "percent_of_heat": 1.9}, {"branch": 1, "at": "q = (0, 1/5, 1/5)", "equivalent_wavevectors": 4, "frequency_cm-1": 25, "speed_km_per_s": 2.5, "lifetime_ps": 25, "percent_of_heat": 1.9}, {"branch": 3, "at": "q = (0, 0, 1/5)", "equivalent_wavevectors": 2, "frequency_cm-1": 32, "speed_km_per_s": 4.8, "lifetime_ps": 11, "percent_of_heat": 1.9}], "heat_capacity_weighted_anharmonic_linewidth_percent_of_frequency": 3.8, "cubic_forces_at_classical_thermal_displacements_percent_of_harmonic": 14, "four_phonon_percent_of_heat_carrying_phonons_scattering": 6, "tunnelling_percent_of_conductivity": 21}, "ground_state": {"method": "r²SCAN", "program": "dft", "energy_above_hull_meV_per_atom": 66, "magnetic_order": "none"}, "notes_on_the_results": {"notes": ["The conductivity would be 6% higher without four-phonon scattering, and unchanged in the relaxation-time approximation.", "Our own correction for the longest sound waves, which phono3py's mesh samples poorly, gives 14% of the conductivity.", "The grains' walls are taken to scatter every phonon. The conductivity in grains includes 0.41 W/(m K) of tunnelling, which was calculated again with the walls' scattering added to the modes' widths. The values by axis within one grain include tunnelling.", "Tunnelling isn't calculated again for the mean values without four-phonon scattering and with one isotope of each element, but is held at 0.41 W/(m K).", "By the fitted force constants, the lowest optical mode at Γ is 75 cm⁻¹, with 83% of its kinetic energy on La (62% on La2 and 21% on La1) and 12% on O; and the lowest mode of the waves that double the cell, at q = (0, 1/2, 0), is 44 cm⁻¹, with 76% of its kinetic energy on La (39% on La1 and 37% on La2) and 18% on O. A mode can be low because its atoms are heavy, so these shares needn't show which atom is held most loosely.", "A separate calculation of its harmonic spectrum, by frozen waves, found no imaginary mode at its own wavevectors.", "The remaining notes are on the crystal's structure and ground state.", "The crystal lies 66 meV per atom above another structure of this formula, one from the Materials Project in space group P2_1/c too but with its atoms arranged differently."]}, "run_times": {"this_property": ["Drawing of randomly displaced supercells: 3 s on 4 vCPUs (AMD EPYC).", "r²SCAN single point, 74 runs: from 12 s (96 atoms, 3 k-points) to 83 s (160 atoms, 4 k-points) on 16 vCPUs, summing to 37 min.", "r²SCAN DFPT permittivity and Born charges with their ground state (32 atoms, 24 k-points, further k-points of its own for the field's response): 38 s on 16 vCPUs (AMD EPYC).", "phono3py and FourPhonon, phonon Boltzmann transport with three-phonon scattering and randomly sampled four-phonon processes, after a fit of force constants to given forces (32 atoms, 275 three-phonon q-points): 16 min on 16 vCPUs (Intel Xeon).", "Together these used 14 vCPU-hours."]}}